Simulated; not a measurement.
{"formula": "Ca9Sn3O2", "space_group": "P-3m1", "property": "surface energy and band edges", "of": {"face": "(1 0 -1 0)", "termination": "half a plane of Ca, with CaSnO at 0.98 Å, 2 Ca at 1.97 Å and CaSn at 2.99 Å beneath it as cut"}, "method": {"name": "r²SCAN on a slab, with HSE06 for the band edges that are marked so", "program": "dft", "known_error": "In our tests on ten faces, ionisation energies were on average 0.4 eV off in HSE06 and 0.8 in r²SCAN, and up to 1.1 and 1.7 too low (MgO), and seven faces' affinities 0.3 and 0.4 eV off on average, and up to 0.9 and 1.2; the surface energy is untested."}, "notes": ["The band edges are the crystal's own, and leave out the face's states in the gap.", "The cut leaves half of one plane on each side, and a face that ends in a whole plane can have very different values.", "The cut breaks 17.1 Ca–Sn (3.45 to 3.47 Å) and 6.9 Ca–O (2.39 to 2.43 Å) bonds per nm², for the two new faces together.", "The slab is bare and stoichiometric. A learned potential (PET-OMat) chose its cut and starting positions, from which r²SCAN relaxed it, with its middle held. A reconstruction may have been missed.", "The values leave out spin–orbit coupling."], "caution": "Some of these results are doubtful; see the notes after them.", "values": {"surface_energy_J_per_m2": 0.86, "ionisation_energy_eV": 2.29, "electron_affinity_eV": 1.97, "ionisation_energy_hse06_eV": 2.39, "electron_affinity_hse06_eV": 1.86, "gap_at_face_eV": 0.16, "empty_surface_states_below_conduction_bottom_eV": 0.16, "tensile_surface_stress_averaged_over_directions_N_per_m": 0.2, "outer_atoms_move_out_from_slab_middle_A": {"Ca": 0.1}}, "structure": {"cell": {"a": 6.902, "c": 8.457}, "sites": [["Ca", "3e", 0.5, 0, 0], ["Ca", "6i", 0.1707, 0.8293, 0.3274], ["Sn", "1a", 0, 0, 0], ["Sn", "2d", "1/3", "2/3", 0.667], ["O", "2d", "1/3", "2/3", 0.1637]], "relaxed_in": "r²SCAN", "starting_structure": "a calculated one from the Alexandria database", "slab": {"atoms": 42, "thickness_A": 17.9, "surface_cell": {"a": 6.9, "b": 8.46, "gamma": 90.0}}}, "ground_state": {"method": "r²SCAN", "program": "dft", "energy_above_hull_meV_per_atom": 20, "magnetic_order": "none"}, "notes_on_the_results": {"notes": ["Relaxing moves Ca atoms by up to 1.0 Å, so the values are of a face that has rearranged, and may no longer end as it was cut.", "The surface stress isn't converged with thickness: a thinner slab gives 0.0 N/m.", "Another cut of this face gives 0.92 J/m², as the mean of its two sides.", "The remaining notes are on the crystal's structure and ground state.", "In r²SCAN, a gap as narrow as this crystal's is often half the real one, or less."]}, "run_times": {"this_property": ["The learned potential PET-OMat, first guess at the structure, which DFT may not use (14 atoms): 8 s on 4 vCPUs (Intel Xeon).", "The learned potential PET-OMat, screening and relaxations of candidate slabs, 3 runs (at most 128 atoms): from 45 s (1 face) to 6.2 min (12 faces) on 16 vCPUs (AMD EPYC), summing to 8.2 min.", "r²SCAN relaxation in a fixed cell (42 atoms, 8 k-points, cell with vacuum, 7 steps): 4.4 min on 4 vCPUs (Intel Xeon).", "r²SCAN single point, 3 runs: from 11 s (14 atoms, 100 k-points) to 72 s (42 atoms, 10 k-points, cell with vacuum) on 4 vCPUs, summing to 2.0 min.", "r²SCAN relaxation in a fixed cell, 9 runs (cell with vacuum): from 11 s (28 atoms, 16 k-points, 5 steps) to 92 s (42 atoms, 30 k-points, 5 steps) on 16 vCPUs (AMD EPYC), summing to 7.0 min.", "r²SCAN single point, 12 runs: from 13 s (14 atoms, 8×8×8 k-mesh) to 86 s (42 atoms, 56 k-points, cell with vacuum) on 16 vCPUs (AMD EPYC), summing to 8.2 min.", "r²SCAN single point, 3 runs (28 atoms, cell with vacuum): from 13 s to 41 s (both of those: 9 k-points) on 4 vCPUs (AMD EPYC), summing to 78 s.", "r²SCAN single point with band energies, 3 runs (cell with vacuum): from 64 s (42 atoms, 20 k-points, bands at 16 k-points) to 2.2 min (70 atoms, 10 k-points, bands at 14 k-points) on 16 vCPUs (AMD EPYC), summing to 5.3 min.", "r²SCAN single point with band energies, 2 runs (14 atoms, bands at 1 k-point): 14 s (4×4×4 k-mesh) and 15 s (72 k-points) on 4 vCPUs (AMD EPYC).", "HSE06 single point with band energies (14 atoms, 4×4×4 k-mesh, bands at 2 k-points): 25 s on 16 vCPUs (AMD EPYC 9R45).", "HSE06 single point, 4 runs (cell with vacuum): from 40 s (28 atoms, 9 k-points) to 3.0 min (42 atoms, 6 k-points) on 16 vCPUs (AMD EPYC), summing to 5.9 min.", "Together these used 9.9 vCPU-hours.", "These runs were for 4 cuts of its faces together."]}}